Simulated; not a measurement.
{"title": "On BaF₂(111), Sn(acac)₂ hands one acac to one Ba atom, and leaves with one of the surface's halogen atoms", "sort": "barrier of a ligand exchange", "process": "A model of a step in thermal atomic layer etching. Materials and reagents are varied systematically, so this pair needn't be a known or workable etch.", "equation": "F* + Sn(acac)₂ → acac* + SnF(acac)", "notation": "A star marks what is bound to the surface. Each gas is the one written molecule, though some would condense or form dimers, as those of Al and Ga do strongly. acac is acetylacetonate.", "surface": "BaF₂(111). The reacting atom is one of the top Ba atoms, chosen for its low coordination. It starts with 7 F as neighbours, of which no F is terminal. Only paths that hand the ligand to that atom were searched.", "series": [{"series": "On fluorides and fluorinated surfaces, Sn(acac)₂ hands one acac to a metal atom, and leaves with one of the surface's halogen atoms", "what_changes": "the surface", "here": "BaF₂(111)"}, {"series": "On the (111) face of a fluorite difluoride, Sn(acac)₂ hands one acac to a metal atom, and leaves with one of the surface's halogen atoms", "what_changes": "the compound", "here": "BaF₂"}, {"series": "On BaF₂(111), a reagent hands one acac to one Ba atom, and leaves with one of the surface's halogen atoms", "what_changes": "the reagent", "here": "Sn(acac)₂"}], "method": {"slab": "The slab was cut from the crystal, at r²SCAN+rVV10's lattice, as a stoichiometric and nonpolar one whose ending the learned potential PET-MAD chose. Both its sides were relaxed in r²SCAN+rVV10 before its lowest atoms were held. For this record DFT relaxed all but the 18 held atoms of the slab's 81 (Ba₂₇F₅₄), in a periodic cell of 13.07 by 13.07 Å at 60° (1.48 nm²) that is 27.5 Å high.", "dft": "Plane-wave PAW DFT, with a cutoff of 570 eV (around which the plane waves fade out), the Γ point alone, Gaussian smearing of 0.02 eV and a dipole correction. Each gas is one molecule in a box, at the same cutoff. Structures were converged on r²SCAN+rVV10's own forces, to 0.03 eV/Å unless a doubt says otherwise, by our optimiser, in which a learned potential only chooses the next point. Each energy is then a single point with a search for lower electronic states, magnetic ones included. The values in HSE06-D3(BJ), rev-vdW-DF2, RPBE and ωB97M-V are such single points on r²SCAN+rVV10's structures, and not those methods' own minima or saddles. RPBE has no dispersion term, so can put a state that dispersion binds, as it does a large adsorbed molecule, far too high.", "search": "Paths were searched with the potential PET-MAD (PET-MAD-S 1.6, learned from r²SCAN without spin), with D3(BJ) added. From 64 choices of reacting atoms it relaxed 411 poses with the bonds half made, tried to climb from 75 of them to saddles, and drove the bonds from 30 other starts, and found 28 paths, repeats included. The choices were of these sorts: Sn goes to a bridging F of the same Ba atom; Sn goes to a bridging F that isn't bonded to that Ba atom. One of the lowest paths was then tried in the DFT run that was kept. A path, or another reaction altogether, may exist. Where a path's products lie above its saddle, it was ranked mostly by their energy in the potential.", "warnings": "The optimiser's points go through the program's interface for dynamics, which can warn of a trajectory's energy whenever the search jumps to an unrelated structure. A real change of electronic state at a given structure shows against its single point, and is then listed as a doubt."}, "known_errors": ["This sort missed our check against the temperatures at which chlorosilanes begin to exchange Cl for F on fluoride powders, which tests only an order. Over 14 cases, the path's highest point over the free reagent in r²SCAN+rVV10 put 16 of 22 like pairs (73%) in the measured order, where the mark was 75% and chance gives 50%. No other reagent or sort of surface was tested. Si(CH₃)₄, which doesn't react, lay above SiCl₄ on 5 of the 5 fluorides that have both values, where the mark was 5 of 6. No single step's measured barrier was found.", "A search with twice the effort and another seed led DFT to a highest saddle or a product over 0.1 eV lower in 8 of 28 repeated cases (by up to 1.19 eV), and to another sort of outcome in 3. On bare oxides alone, it found a lower one in 4 of 7. A finer k-mesh changed 14 cases' energies by 0.003 eV on average (0.4% of their mean size), and by at most 0.01.", "Molecules and crystals passed our check of the changes between like cases, against measured or tabulated enthalpies, which include the vibrations that these energies lack. r²SCAN+rVV10's mean errors, with their shares of the enthalpies' mean size, were 0.17 eV (5%) for 19 sublimations of halides, 0.10 eV (9%) for 13 gaseous dimers and adducts, 0.31 eV (33%) for 9 gas reactions that each exchange two to four F for Cl (half of it from InF₃ alone) and 0.33 eV (35%) for 4 reactions that form gaseous acetylacetonates. In the first two groups its values mostly lie above the enthalpies. On r²SCAN+rVV10's structures the four shares were 4, 8, 50 and 52% in HSE06-D3(BJ); 11, 10, 39 and 46% in rev-vdW-DF2; 43, 42, 41 and 53% in RPBE; 4, 5, 35 and 24% in ωB97M-V.", "Energies are electronic ones, extrapolated to no smearing, with no zero-point, thermal or entropy terms and no spin–orbit coupling. They hold for this slab and coverage, and the slab's size wasn't varied for this case.", "No deeper bound state was searched for in this case."], "reacting_bonds": {"where_the_product's_search_began": "Sn goes to a bridging F of the same Ba atom", "bonds_to_form": ["O103–Ba26", "Sn82–F72"], "bonds_to_break": ["Sn82–O97", "Sn82–O103"], "bonds_free_to_break_or_stay": ["F72–Ba19", "F72–Ba20", "F72–Ba26"]}, "outcome": "No path for this step was found, so the barrier is unknown. The search ended thus: “The search hadn't ended after 540 DFT calculations.” The product is the lowest that a separate search with the potential found, relaxed by DFT.", "values": [{"quantity": "barrier", "definition": "No path was found.", "eV": null}, {"quantity": "adsorption energy", "definition": "The energy of the adsorbed complex less that of the reactants apart. It's negative where the gas binds. That state is a chemically bound adduct, with Sn82–F64 formed. Only places near the reacting sites were searched.", "eV": {"r²SCAN+rVV10": -1.3, "HSE06-D3(BJ)": -1.45, "rev-vdW-DF2": -1.04, "RPBE": 0.35, "ωB97M-V": -1.28}, "agreement": "The slab's 4 methods with dispersion agree on the sign, and span 0.41 eV, or 32% of r²SCAN+rVV10's value. RPBE, without dispersion, has the opposite sign to r²SCAN+rVV10."}, {"quantity": "reaction energy", "definition": "The energy of the products apart less that of the reactants apart. It's negative where the step releases energy.", "eV": {"r²SCAN+rVV10": 0.03, "HSE06-D3(BJ)": -0.04, "rev-vdW-DF2": 0.12, "RPBE": 0.47, "ωB97M-V": 0.01}, "agreement": "The slab's 4 methods with dispersion disagree on the sign, and span 0.16 eV."}], "notes": ["DFT also converged a saddle of a proposed path, at -0.70 eV from the reactants apart, which isn't on the path that is given."], "states": {"about": "All of these are r²SCAN+rVV10's, unless a key names another method. An atom's number is its place in the cell, and a bonded neighbour is any atom within about 1.3 times the sum of the covalent radii, which at a saddle can be a mere contact. Energies count from the surface before the step, with any arriving gas far away. Stiff vibrations are the harmonic ones above 1300 cm⁻¹, of the atoms around the reacting bonds alone. A slab's gap and edges are those of the whole thin slab at its k-points, surface states and underside included, so they aren't the material's own. Where a molecule has no bound empty level, its LUMO is a state of its box. The dipole is the whole cell's, and is positive where its positive end is on top.", "in_order": [{"state": "the surface before the step", "is": "a minimum", "lengths_Å": {"F72–Ba19": 2.64, "F72–Ba20": 2.64, "F72–Ba26": 2.64}, "bonded_neighbours_Å": {"Ba19": "F58 2.64, F72 2.64, F71 2.64, F69 2.64, F59 2.67, F63 2.67, F61 2.68", "Ba20": "F52 2.64, F70 2.64, F72 2.64, F67 2.64, F63 2.67, F51 2.67, F53 2.67", "Ba26": "F46 2.64, F64 2.64, F66 2.64, F72 2.64, F37 2.67, F51 2.67, F59 2.68", "F72": "Ba19 2.64, Ba26 2.64, Ba20 2.64"}, "bader_charges_e": {"Ba19": 1.72, "Ba20": 1.72, "Ba26": 1.72, "F72": -0.86}, "gap_eV": {"r²SCAN+rVV10": 6.94, "HSE06-D3(BJ)": 7.97}, "band_edges_from_the_vacuum_eV": {"r²SCAN+rVV10": {"highest_filled": -7.68, "lowest_empty": -0.74}, "HSE06-D3(BJ)": {"highest_filled": -8.71, "lowest_empty": -0.74}}, "dipole_e_Å": 0.0}, {"state": "the arriving gas", "is": "a molecule of SnC₁₀H₁₄O₄", "lengths_Å": {"Sn82–O97": 2.26, "Sn82–O103": 2.15}, "stiff_vibrations_per_cm": [1401, 1563], "bonded_neighbours_Å": {"Sn82": "O89 2.15, O103 2.15, O83 2.26, O97 2.26", "O97": "C98 1.26, Sn82 2.26", "O103": "C101 1.28, Sn82 2.15"}, "bader_charges_e": {"Sn82": 1.45, "O97": -1.24, "O103": -1.25}, "homo_lumo_gap_eV": {"r²SCAN+rVV10": 3.75, "HSE06-D3(BJ)": 4.62}}, {"state": "the adsorbed complex", "is": "a minimum off the path, the lowest that was found with the gas whole, which may lie at another site", "energy_eV": -1.3, "lengths_Å": {"Sn82–O97": 2.23, "Sn82–O103": 2.24, "Sn82–F64": 2.27, "O83–Ba27": 2.87}, "stiff_vibrations_per_cm": [1407, 1558], "bonded_neighbours_Å": {"Ba27": "F67 2.62, F65 2.63, F57 2.64, F54 2.66, F43 2.68, F51 2.70, F64 2.73, O83 2.87", "F64": "Sn82 2.27, Ba26 2.68, Ba24 2.72, Ba27 2.73", "Sn82": "O97 2.23, O89 2.23, O103 2.24, O83 2.39, F64 2.27", "O83": "C84 1.27, Sn82 2.39, Ba27 2.87", "O97": "C98 1.27, Sn82 2.23", "O103": "C101 1.27, Sn82 2.24"}, "bader_charges_e": {"Ba27": 1.71, "F64": -0.84, "Sn82": 1.48, "O83": -1.27, "O97": -1.25, "O103": -1.25, "sum over the atoms from the gas": -0.03}, "gap_eV": {"r²SCAN+rVV10": 3.29, "HSE06-D3(BJ)": 4.1}, "dipole_e_Å": 0.25, "other_bonds_since_the_reactants": "Ba24–O89, Ba27–O83 and F64–Sn82 formed"}, {"state": "the surface after the step", "is": "a minimum", "lengths_Å": {"O103–Ba26": 3.01}, "stiff_vibrations_per_cm": [1437, 1589], "bonded_neighbours_Å": {"Ba19": "F61 2.60, F58 2.60, F71 2.61, F69 2.63, F63 2.64, F59 2.66, O103 2.76", "Ba20": "F67 2.59, F70 2.66, F51 2.66, F53 2.69, F52 2.69, F63 2.71, O97 2.93, O103 2.94", "Ba26": "F64 2.61, F37 2.64, F66 2.64, F51 2.65, F46 2.66, F59 2.69, O103 3.01, O97 3.15, C101 3.37, C98 3.40", "O97": "C98 1.25, Ba20 2.93, Ba27 2.98, Ba26 3.15", "O103": "C101 1.28, Ba19 2.76, Ba20 2.94, Ba26 3.01"}, "bader_charges_e": {"Ba19": 1.7, "Ba20": 1.72, "Ba26": 1.7, "O97": -1.25, "O103": -1.29}, "gap_eV": {"r²SCAN+rVV10": 3.77, "HSE06-D3(BJ)": 4.66}, "band_edges_from_the_vacuum_eV": {"r²SCAN+rVV10": {"highest_filled": -5.54, "lowest_empty": -1.76}, "HSE06-D3(BJ)": {"highest_filled": -6.03, "lowest_empty": -1.38}}, "dipole_e_Å": 0.15, "other_bonds_since_the_reactants": "Ba19–O103, Ba20–O97, Ba20–O103, Ba26–O97, Ba26–C98, Ba26–C101 and Ba27–O97 formed"}, {"state": "the leaving gas", "is": "a molecule of SnC₅H₇O₂F", "lengths_Å": {"Sn82–F72": 1.96}, "bonded_neighbours_Å": {"F72": "Sn82 1.96", "Sn82": "F72 1.96, O83 2.13, O89 2.13"}, "bader_charges_e": {"F72": -0.76, "Sn82": 1.44}, "homo_lumo_gap_eV": {"r²SCAN+rVV10": 3.84, "HSE06-D3(BJ)": 4.66}}]}, "structures": {"about": "Positions in Å of the reacting groups and the atoms that hold them, with the vacuum along +z. The minima and saddles are r²SCAN+rVV10's. The slab is periodic in its plane, so two bonded atoms may be printed a cell apart.", "the surface before the step": "Ba19 6.53 3.78 13.90; Ba20 8.71 7.55 13.89; Ba26 4.36 7.55 13.90; Ba27 6.54 11.32 13.90; F37 2.18 8.80 12.99; F46 4.36 7.55 11.26; F51 6.54 8.80 12.99; F52 8.72 7.55 11.26; F53 10.89 8.80 12.99; F58 6.54 3.77 11.26; F59 4.36 5.03 12.99; F61 6.53 1.26 12.99; F63 8.71 5.03 12.99; F64 4.36 10.06 14.69; F66 2.18 6.29 14.70; F67 8.71 10.06 14.69; F69 4.36 2.52 14.70; F70 10.89 6.29 14.69; F71 8.71 2.52 14.70; F72 6.53 6.29 14.69", "the surface after the step": "Ba19 6.56 3.68 13.82; Ba20 8.69 7.62 13.98; Ba26 4.34 7.61 13.94; Ba27 6.55 11.25 13.97; F37 2.18 8.79 12.99; F46 4.34 7.55 11.27; F51 6.51 8.74 12.92; F52 8.71 7.55 11.29; F53 10.90 8.79 13.00; F58 6.54 3.76 11.22; F59 4.43 5.07 13.04; F61 6.55 1.24 12.93; F63 8.65 5.08 13.03; F64 4.25 10.11 14.69; F66 2.19 6.29 14.70; F67 8.84 10.13 14.58; F69 4.37 2.52 14.71; F70 10.88 6.30 14.72; F71 8.71 2.50 14.71; O97 6.64 8.83 15.70; C98 6.02 8.54 16.75; C99 5.58 9.67 17.64; C100 5.68 7.21 17.13; C101 6.02 6.06 16.41; C102 5.71 4.71 17.03; O103 6.55 6.05 15.25; H104 6.44 10.32 17.83; H105 5.15 9.34 18.58; H106 4.84 10.26 17.08; H107 5.19 7.08 18.08; H108 5.01 4.15 16.40; H109 5.28 4.80 18.03; H110 6.64 4.13 17.09"}, "run_times": ["search for a molecule's low forms with the learned potential OrbMol-v2, 2 runs (16 to 29 atoms): 108 to 932 s each on 8 vCPUs (AMD EPYC).", "search for the step's paths with the learned potential PET-MAD and D3(BJ), 2 runs (110 atoms): 8,236 to 9,474 s each on 16 vCPUs (AMD EPYC).", "r²SCAN+rVV10 relaxation, with the learned potential PET-MAD choosing the steps, 12 runs (81 to 110 atoms): 27 to 248 s each on 16 vCPUs (AMD EPYC, AMD EPYC 9755, Intel Xeon, Intel Xeon 6975P-C).", "r²SCAN+rVV10 single point, with a search for lower electronic states, 12 runs (81 to 110 atoms): 45 to 170 s each on 16 vCPUs (AMD EPYC, AMD EPYC 9755, Intel Xeon, Intel Xeon 6975P-C).", "r²SCAN+rVV10 relaxation of a molecule in the DFT code, with the learned potential PET-MAD choosing the steps, 2 runs (29 atoms): 73 to 370 s each on 16 vCPUs (AMD EPYC).", "r²SCAN+rVV10 single point of a molecule in the DFT code, with a search for lower electronic states, 2 runs (29 atoms): 47 s each on 16 vCPUs (AMD EPYC).", "r²SCAN+rVV10 search for saddles and their ends in the DFT code, with the learned potential PET-MAD choosing the steps, 2 runs (110 atoms): 8,157 to 17,933 s each on 16 vCPUs (AMD EPYC, Intel Xeon Platinum 8488C).", "search for the lowest product with the learned potential PET-MAD and D3(BJ) (110 atoms): 379 s on 16 vCPUs (AMD EPYC).", "r²SCAN+rVV10 relaxation of a molecule in the DFT code, with the learned potential PET-MAD choosing the steps, 2 runs (16 atoms): 39 to 56 s each on 8 vCPUs (AMD EPYC).", "r²SCAN+rVV10 single point of a molecule in the DFT code, with a search for lower electronic states, 3 runs (16 atoms): 33 to 54 s each on 8 vCPUs (AMD EPYC).", "rev-vdW-DF2 single point of a molecule in the DFT code, with a search for lower electronic states, 2 runs (29 atoms): 32 to 41 s each on 16 vCPUs (AMD EPYC).", "RPBE single point of a molecule in the DFT code, with a search for lower electronic states, 2 runs (29 atoms): 17 to 22 s each on 16 vCPUs (AMD EPYC, Intel Xeon).", "HSE06-D3(BJ) single point of a molecule in the DFT code, with a search for lower electronic states, 4 runs (16 to 29 atoms): 10 to 19 s each on one H200.", "ωB97M-V single point of a molecule in the DFT code, with a search for lower electronic states, 2 runs (16 to 29 atoms): 19 to 26 s each on one H100.", "rev-vdW-DF2 single point of a molecule in the DFT code, with a search for lower electronic states, 2 runs (16 atoms): 34 to 44 s each on 8 vCPUs (AMD EPYC).", "RPBE single point of a molecule in the DFT code, with a search for lower electronic states, 2 runs (16 atoms): 20 to 27 s each on 8 vCPUs (AMD EPYC).", "rev-vdW-DF2 single point, with a search for lower electronic states, 5 runs (81 to 110 atoms): 31 to 86 s each on 16 vCPUs (AMD EPYC, Intel Xeon, Intel Xeon 6975P-C).", "RPBE single point, with a search for lower electronic states, 5 runs (81 to 110 atoms): 23 to 102 s each on 16 vCPUs (AMD EPYC, AMD EPYC 9755, Intel Xeon, Intel Xeon 6975P-C).", "HSE06-D3(BJ) single point, with a search for lower electronic states (81 atoms): 14 s on one H200.", "ωB97M-V single point, with a search for lower electronic states (81 atoms): 29 s on one H200.", "HSE06-D3(BJ) single point, with a search for lower electronic states, 3 runs (94 to 110 atoms): 17 to 21 s each on one H100.", "ωB97M-V single point, with a search for lower electronic states, 3 runs (94 to 110 atoms): 41 to 63 s each on one H100.", "r²SCAN+rVV10 force constants by finite differences in the DFT code, 5 runs (29 to 110 atoms): 250 to 1,311 s each on 16 vCPUs (AMD EPYC, Intel Xeon 6975P-C, Intel Xeon Platinum 8488C).", "r²SCAN+rVV10 force constants by finite differences in the DFT code (16 atoms): 155 s on 8 vCPUs (AMD EPYC).", "search for low forms with the learned potential PET-MAD and D3(BJ) (94 atoms): 1,557 s on 16 vCPUs (AMD EPYC).", "HSE06-D3(BJ) single point, with a search for lower electronic states (94 atoms): 972 s on 16 vCPUs (Intel Xeon).", "ωB97M-V single point, with a search for lower electronic states (94 atoms): 995 s on 16 vCPUs (AMD EPYC).", "r²SCAN+rVV10 relaxation of a molecule in the DFT code, with the learned potential OrbMol-v2 choosing the steps, 2 runs (16 to 29 atoms): 28 to 823 s each on 16 vCPUs (AMD EPYC).", "ωB97M-V single point of a molecule in the DFT code, with a search for lower electronic states, 2 runs (16 to 29 atoms): 23 to 29 s each on one H200."]}